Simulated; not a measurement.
{"formula": "AlO(OH)", "space_group": "Pmn2_1", "property": "the elastic constants, and the bulk, shear and Young's moduli, in a hybrid", "method": {"name": "small strains in a hybrid, starting from the crystal as relaxed in PBE0", "program": "dft", "run_in": "PBE0", "as_run": ["The DFT code strained the relaxed crystal in PBE0. Its stresses are corrected for a coarse k-mesh by runs of r²SCAN."], "in_general": "The crystal is strained slightly along each independent direction, in the hybrid that relaxed it and its own magnetic order. Each cell's atoms are relaxed on a coarse k-mesh, and r²SCAN's change of stress on a fine one corrects for that, except in a magnetic or correlated insulator, or where a strain nearly closes r²SCAN's gap. The moduli are Hill's means at 0 K. The DFT code relaxes the crystal and each strained cell's atoms, and gives the stresses. Our own scripts combine them and fit the constants."}, "notes": ["The DFT code strained the relaxed crystal in PBE0. Its stresses are corrected for a coarse k-mesh by runs of r²SCAN."], "values": {"bulk_modulus_in_GPa": 169, "shear_modulus_in_GPa": 143, "Young's_modulus_in_GPa": 334}, "structure": {"cell": {"a": 2.829, "b": 4.231, "c": 4.715}, "sites": [["Al", "2a", 0, 0.2219, 0], ["O", "2a", 0, 0.0001, 0.3406], ["O", "2a", 0, 0.5021, 0.6445], ["H", "2a", 0, 0.3101, 0.5178]], "relaxed_in": "PBE0", "starting_structure": "a measured one from the Crystallography Open Database"}, "notes_on_the_results": {"notes": ["Elastic constants in GPa (atoms relaxed under strains of about 1%, x along a and y in the plane of a and b): C₁₁ = 436, C₁₂ = 74.4, C₁₃ = 107, C₂₂ = 330, C₂₃ = 35.9, C₃₃ = 344, C₄₄ = 161, C₅₅ = 132, C₆₆ = 128.", "A polycrystal, by Hill's mean: bulk modulus 169 GPa, shear modulus 143 GPa, Young's modulus 334 GPa, Poisson's ratio 0.17.", "Held at the hybrid's lattice and not its own, and with its atoms relaxed, r²SCAN gives a bulk modulus of 172 GPa and a shear modulus of 147 GPa."]}, "run_times": {"this_calculation": ["r²SCAN relaxation in a fixed cell for the elastic constants, 7 runs (8 atoms, 320 k-points): from 12 s (5 steps) to 15 s (6 steps) on 4 vCPUs (AMD EPYC), summing to 96 s.", "PBE0 relaxation in a fixed cell for the elastic constants, 6 runs (8 atoms, 54 k-points): from 6 s (4 steps) to 29 s (5 steps) on 16 vCPUs, summing to 72 s.", "r²SCAN single point for the elastic constants, 12 runs (8 atoms): from 3 s (54 k-points) to 5 s (320 k-points) on 4 vCPUs (AMD EPYC), summing to 48 s.", "Together these used 29 vCPU-minutes."]}}